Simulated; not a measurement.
{"formula": "Ti3Fe4Ge2Si2", "space_group": "Immm", "property": "Bader charges", "method": {"name": "r²SCAN, with Bader's analysis of the density", "program": "our DFT code", "known_error": "In our tests on over 100 crystals, our DFT code's and VASP's mean charges of an element differed by 0.01 e in the median, and by about 0.3 e at most, in perchlorates, where our DFT code's match a calculation with all the electrons."}, "notes": ["A Bader charge is not an oxidation state: in a salt it's usually smaller, and in an alloy it also counts how the atoms share the space.", "Our own script averages the atoms' charges, and gives any maximum of the density on a bond between two like atoms of a non-metal or metalloid to those atoms.", "Electrons between the atoms, as in an electride, count as an atom's unless the density has a maximum there.", "The remaining notes are on the crystal's structure and ground state.", "r²SCAN puts the magnetic metals Cr, Fe and Co too low in energy beside many of their compounds, so one that has been made can seem unstable, most of all where that element is among its competing phases.", "r²SCAN can give a metal moments that are too large, or that the real one lacks, and can choose the wrong order."], "caution": "The crystal's structure or ground state is in some doubt; see the notes after the results.", "values": {"mean_charges_e": {"Ti": 1.39, "Fe": -0.19, "Ge": -1.13, "Si": -0.57}, "mean_basin_volumes_Å3": {"Ti": 10.5, "Fe": 12.7, "Ge": 19.9, "Si": 14.7}}, "structure": {"cell": {"a": 3.621, "b": 6.67, "c": 12.531}, "sites": [["Ti", "2a", 0, 0, 0], ["Ti", "4j", 0.5, 0, 0.3749], ["Fe", "8l", 0, 0.3007, 0.32], ["Ge", "4h", 0, 0.1967, 0.5], ["Si", "4i", 0, 0, 0.2197]], "relaxed_in": "r²SCAN", "starting_structure": "a guess, made by putting other elements into a known structure and scaling its cell"}, "ground_state": {"method": "r²SCAN", "program": "our DFT code", "energy_above_hull_meV_per_atom": 67, "magnetic_order": "ferromagnetic", "kind_of_order_is_decided_in_this_method": false}, "notes_on_the_results": {"notes": ["The remaining notes are on the crystal's structure and ground state.", "The magnetic order is undecided, since the lowest states are too close to rank with confidence."]}, "run_times": {"this_property": ["Our DFT code, r²SCAN single point with Bader charges (11 atoms, 648 k-points, spin-polarised): 44 s on 16 vCPUs (AMD EPYC)."]}}